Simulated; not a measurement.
{"formula": "Rb3YPu2Se6", "space_group": "C2/m", "property": "relaxed structure and formation energy", "method": {"name": "r²SCAN+rVV10", "program": "dft", "known_error": "On compounds of Pa to Cm in our tests, with or without rVV10, it missed over 50 measured formation enthalpies by 0.07 to 0.08 eV per atom and 147 volumes by 2.2% on average. Its competing phases and elements may have used any of our builds. Put on one zero, their energies agreed within 0.13 meV per atom in nine of ten, but about one magnetic run in fifty ended in another state."}, "notes": ["A learned potential took the relaxation's first steps, and DFT finished it. No distortion of lower symmetry was looked for, except any that an order of spins or orbitals brings, so the crystal may be unstable against one.", "The hull is built from a list of measured and predicted phases of these elements, in the same method. Most of those were relaxed by a learned potential and then loosely by DFT, which in a few left the potential's cell as it was.", "In our tests the cohesive energies of 22 transition metals missed by 0.4 eV per atom on average, and a compound carries its elements' errors in proportion.", "In our tests the cohesive energies of Th to Cm missed by up to 1 eV per atom.", "The density takes Pu's mass number as 244.", "A label such as Rb1 counts that element's sites, in the structure's order.", "The formation energy is relative to bcc Rb, hcp Y (ferromagnetic in r²SCAN+rVV10, unlike the real metal; the moments lower that metal by about 40 meV per Y atom), distorted δ-Pu (not its usual form, antiferromagnetic in r²SCAN+rVV10, unlike the real metal) and trigonal Se.", "Our list of phases has no other structure of this formula, so none was compared.", "A partly filled 5f shell has several states in r²SCAN, and a calculation can end in one that is up to 0.1 eV per atom above the lowest, with another gap and another ranking of the magnetic orders.", "The moments on plutonium are the spins alone, without the orbital moment, which opposes the spin and is usually as large or larger. The real moments on plutonium, and their order, may be quite different, or they may vanish. With five 5f electrons plutonium's real moment is about 1 μB at most, and with six it is zero, so a larger spin here doesn't mean a larger real moment.", "Plutonium has no stable isotope, so this crystal is radioactive.", "Its gap is called direct or indirect in the zone of the magnetic cell, which is 4 times as large as the crystal's primitive cell and folds its bands. r²SCAN puts the filled 5f levels of plutonium too high and the empty ones too low, so the real gap may be much wider than r²SCAN's.", "r²SCAN+rVV10 can choose the wrong magnetic order, or give one to a crystal that really has none."], "caution": "Some of these results are doubtful; see the notes after them.", "values": {"formation_energy_eV_per_atom": -1.896, "energy_above_hull_meV_per_atom": 0, "cohesive_energy_eV_per_atom": 4.43, "band_gap_eV": 0.89, "gap_is_direct": true, "least_direct_gap_eV": 0.89, "density_g_per_cm3": 5.79, "volume_Å3_per_atom": 31.23, "magnetic_order": "antiferromagnetic", "kind_of_order_is_decided_in_this_method": true, "net_moment_μB_per_formula_unit": 0.0, "dimensions_of_bonding": 3, "is_polar": false, "nearest_neighbours_Å": {"Y–Se": 2.89, "Pu–Se": 2.94, "Rb–Se": 3.41}, "neighbours": {"Rb1": "6 Se (4 at 3.41 and 2 at 3.45 Å) [RbSe₆ octahedron, angles 76 to 104°]", "Rb2": "6 Se (2 at 3.41, 2 at 3.42 and 2 at 3.44 Å) [RbSe₆ octahedron, angles 76 to 103°]", "Y": "6 Se at 2.89 Å [YSe₆ octahedron, angles 86 to 94°]", "Pu": "6 Se at 2.94 Å [PuSe₆ octahedron, angles 85 to 94°]", "Se1": "1 Y at 2.89 Å, 2 Pu at 2.94 Å and 3 Rb (2 at 3.42 and 1 at 3.45 Å)", "Se2": "1 Y at 2.89 Å, 2 Pu at 2.94 Å and 3 Rb (2 at 3.41 and 1 at 3.44 Å)"}, "lowest_mixture_of_other_formulas": [{"formula": "RbPuSe2", "space_group": "R-3m", "share_of_atoms": 0.667, "formation_energy_eV_per_atom": -1.82, "structure_is_by_analogy": true}, {"formula": "RbYSe2", "space_group": "R-3m", "share_of_atoms": 0.333, "formation_energy_eV_per_atom": -2.043, "structure_is_by_analogy": true}], "energy_above_that_mixture_meV_per_atom": -2}, "structure": {"cell": {"a": 7.417, "b": 12.853, "c": 8.24, "beta": 107.42}, "sites": [["Rb", "2a", 0, 0, 0], ["Rb", "4g", 0, 0.3323, 0], ["Y", "2d", 0, 0.5, 0.5], ["Pu", "4h", 0, 0.1666, 0.5], ["Se", "4i", 0.2383, 0, 0.6989], ["Se", "8j", 0.2303, 0.336, 0.6988]], "relaxed_in": "r²SCAN+rVV10", "before_relaxation": {"source": "a calculated one from the Alexandria database", "space_group": "C2/m", "cell": {"a": 7.437, "b": 12.882, "c": 8.35, "beta": 107.27}, "sites": [["Rb", "2a", 0, 0, 0], ["Rb", "4g", 0, 0.3331, 0], ["Y", "2d", 0, 0.5, 0.5], ["Pu", "4h", 0, 0.1667, 0.5], ["Se", "4i", 0.2338, 0, 0.6955], ["Se", "8j", 0.2308, 0.3343, 0.6955]]}}, "notes_on_the_results": {"notes": ["Through its 6 Se, Y shares edges with 6 Pu. Through its 6 Se, Pu shares edges with 3 Y and 3 Pu. That count leaves out Rb.", "In its magnetic order, a distortion shifts atoms by up to 0.02 Å, which is averaged out in the structure that is given.", "A further run with spin–orbit coupling didn't finish."]}, "run_times": {"relaxation_and_ground_state": ["The learned potential PET-OMat, first guess at the structure, which DFT may not use (12 atoms): 9 s on 4 vCPUs (AMD EPYC).", "r²SCAN+rVV10 single point (12 atoms, 3×3×3 k-mesh, spin-polarised): 3.5 min on 4 vCPUs (Intel Xeon).", "r²SCAN+rVV10 single point, 17 runs (spin-polarised): from 27 s (24 atoms, 30 k-points, light settings) to 29 min (48 atoms, 36 k-points) on 16 vCPUs, summing to 50 min.", "r²SCAN+rVV10 single point (24 atoms, 72 k-points, spin-polarised): 13 min on 32 vCPUs (Intel Xeon).", "r²SCAN+rVV10 relaxation, 2 runs (spin-polarised): 4.8 min (12 atoms, 63 k-points, 6 steps) and 29 min (48 atoms, 16 k-points, 4 steps) on 16 vCPUs (Intel Xeon).", "r²SCAN+rVV10 relaxation (24 atoms, 32 k-points, spin-polarised, 5 steps): 30 min on 32 vCPUs (Intel Xeon).", "r²SCAN+rVV10 relaxation, with its SCF unconverged (24 atoms, 32 k-points, spin-polarised): 11 min on 16 vCPUs (Intel Xeon).", "r²SCAN+rVV10 single point, with its SCF unconverged (24 atoms, 72 k-points, spin-polarised): 13 min on 16 vCPUs (Intel Xeon).", "r²SCAN+rVV10 single point with band energies, 3 runs (48 atoms, spin-polarised): from 11 min (36 k-points, bands at 30 k-points) to 33 min (36 k-points, bands at 51 k-points) on 16 vCPUs, summing to 63 min.", "r²SCAN+rVV10+SOC single point with band energies, unfinished (48 atoms, 12 k-points, bands at 12 k-points): 5.0 h on 16 vCPUs (Intel Xeon).", "Together these used 149 vCPU-hours."]}}